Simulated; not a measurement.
{"formula": "Ce3FeAlS7", "space_group": "P6_3", "property": "lattice thermal conductivity", "of": {"temperature_K": 300}, "method": {"name": "the phonons' Boltzmann equation with three-phonon, four-phonon and isotope scattering but none by spins, and wave-like tunnelling between branches, on forces from r²SCAN", "program": "The DFT code, phono3py 4.13 and FourPhonon 1.3, with our own scripts for the force constants", "known_error": "In our test of r²SCAN near 300 K on 7 crystals with such strongly damped phonons, it was typically a factor of 1.4 from the measured value, and mostly too low. None of those was a metal or a magnet, or held hydrogen."}, "notes": ["The crystal is taken as perfectly ordered, and any mixing of its elements on one kind of site, as in a solid solution, would usually lower the conductivity, and greatly if their masses differ widely.", "The conductivity is a mean over directions, for the perfect lattice as it is at 0 K, whether or not that survives to this temperature.", "The force constants were fitted to the forces in 58 randomly displaced supercells, with Born charges found by perturbation theory with PBEsol+U, on the crystal as relaxed in that, with a U of 4 eV on Ce and 3.5 eV on Fe.", "The strongest bonds set the cubic forces' share, which says little of a loosely held atom.", "The carriers' medians are weighted by the heat that each mode carries, and that of the free path needn't be the product of the other two. These medians follow whichever modes still carry the heat, so more scattering can raise them.", "Branches are counted from the lowest at each wavevector.", "The phonons' mesh has 225 wavevectors, and a listed mode's share of the heat is that of all its equivalent wavevectors together. The modes nearest Γ also stand for the longer waves that the mesh misses, so their shares, and those of the lowest frequencies, depend on the mesh.", "Tunnelling between branches is in the conductivity, and is left out of the shares of the heat and of the medians.", "The heat capacity and the diffusivity too are the vibrations' alone.", "Wavevectors q are in the reciprocal axes of the conventional cell.", "The remaining notes are on the crystal's structure and ground state.", "r²SCAN leaves the 4f electron of trivalent Ce at the Fermi level, which can make an insulator a metal. A partly filled 4f shell has several states in r²SCAN, and a calculation can end in one that is up to 0.1 eV per atom above the lowest.", "Beside the open 4f shell of trivalent Ce, Eu or Yb, the gap in r²SCAN usually opens at the 4f levels, and was 4 to 8 times too narrow in our tests on five oxides.", "r²SCAN can choose the wrong magnetic order, or give one to a crystal that really has none."], "caution": "Some of these results are doubtful; see the notes after them.", "structure": {"cell": {"a": 10.041, "c": 6.113}, "sites": [["Ce", "6c", 0.1444, 0.3741, 0], ["Fe", "2a", 0, 0, 0.3035], ["Al", "2b", "1/3", "2/3", 0.422], ["S", "2b", "1/3", "2/3", 0.7856], ["S", "6c", 0.0913, 0.2307, 0.5613], ["S", "6c", 0.0983, 0.5778, 0.2759]], "relaxed_in": "r²SCAN", "starting_structure": "a calculated one from the Materials Project"}, "values": {"conductivity_W_per_m_K": 0.85, "conductivity_by_axis_W_per_m_K": {"a": 0.69, "b": 0.69, "c": 1.2}, "isotopically_pure_conductivity_W_per_m_K": 0.86, "conductivity_in_100_nm_grains_W_per_m_K": 0.76, "conductivity_by_axis_within_one_100_nm_grain_W_per_m_K": {"a": 0.62, "b": 0.62, "c": 1.0}, "frequency_below_which_heat_is_carried_in_100_nm_grains_cm-1": {"50%": 42, "90%": 133}, "percent_of_heat_by_the_lowest_three_branches_in_100_nm_grains": 64, "lattice_thermal_diffusivity_mm2_per_s": 0.5, "isochoric_heat_capacity_MJ_per_m3_K": 1.7, "heat_carriers": {"median_free_path_nm": 9.5, "median_speed_km_per_s": 2.2, "median_lifetime_ps": 4.0, "percent_of_heat_capacity_that_carries_half_the_heat": 0.66}, "frequency_below_which_heat_is_carried_cm-1": {"50%": 37, "90%": 120}, "percent_of_heat_by_frequency_cm-1": {"0 to 20": 12, "20 to 40": 42, "40 to 60": 22, "60 to 80": 10, "80 to 100": 3, "100 to 120": 1, "120 to 140": 2, "140 to 160": 1, "160 to 180": 2, "over 180": 4}, "percent_of_heat_by_branch": {"1": 14, "2": 30, "3": 25, "4": 3, "5": 2, "6": 4, "7 to 72": 21}, "modes_that_carry_the_most_heat": [{"branch": 2, "at": "q = (1/5, 0, 0)", "equivalent_wavevectors": 6, "frequency_cm-1": 20, "speed_km_per_s": 2.6, "lifetime_ps": 19, "percent_of_heat": 9.4}, {"branch": 3, "at": "q = (1/5, 0, 1/9)", "equivalent_wavevectors": 12, "frequency_cm-1": 42, "speed_km_per_s": 3.8, "lifetime_ps": 5.3, "percent_of_heat": 8.9}, {"branch": 3, "at": "q = (0, 0, 1/9)", "equivalent_wavevectors": 2, "frequency_cm-1": 26, "speed_km_per_s": 4.2, "lifetime_ps": 20, "percent_of_heat": 7.0}, {"branch": 3, "at": "q = (1/5, 0, 0)", "equivalent_wavevectors": 6, "frequency_cm-1": 31, "speed_km_per_s": 3.8, "lifetime_ps": 5.2, "percent_of_heat": 5.2}, {"branch": 2, "at": "q = (1/5, 0, 1/9)", "equivalent_wavevectors": 12, "frequency_cm-1": 19, "speed_km_per_s": 2.0, "lifetime_ps": 8.7, "percent_of_heat": 4.2}, {"branch": 1, "at": "q = (0, 0, 1/9)", "equivalent_wavevectors": 2, "frequency_cm-1": 13, "speed_km_per_s": 2.5, "lifetime_ps": 24, "percent_of_heat": 2.8}, {"branch": 2, "at": "q = (0, 0, 1/9)", "equivalent_wavevectors": 2, "frequency_cm-1": 16, "speed_km_per_s": 2.3, "lifetime_ps": 26, "percent_of_heat": 2.6}, {"branch": 1, "at": "q = (1/5, 0, 1/9)", "equivalent_wavevectors": 12, "frequency_cm-1": 17, "speed_km_per_s": 2.3, "lifetime_ps": 4.0, "percent_of_heat": 2.5}], "heat_capacity_weighted_anharmonic_linewidth_percent_of_frequency": 5.3, "cubic_forces_at_classical_thermal_displacements_percent_of_harmonic": 19, "four_phonon_percent_of_heat_carrying_phonons_scattering": 7, "tunnelling_percent_of_conductivity": 34}, "ground_state": {"method": "r²SCAN", "program": "dft", "energy_above_hull_meV_per_atom": 0, "magnetic_order": "ferrimagnetic"}, "notes_on_the_results": {"notes": ["The forces are those of the ferrimagnetic state that was calculated, at 0 K. Its spins then have less symmetry than the crystal, so the fit averages the force constants over their domains, and misses the harmonic forces by 2.2%. Heat that the spins carry is left out, and so is their scattering of phonons. That scattering would lower the lattice's part, above all where the spins are disordered. In our test at 300 K, MnF₂, MnO and MnTe, and NiO and Fe₂O₃ with a U, came out at 0.7 to 1.4 times their measured conductivities, but Cr₂O₃ at 3.4 times.", "The conductivity would be 5% higher without four-phonon scattering, and 1% lower in the relaxation-time approximation.", "Our own correction for the longest sound waves, which phono3py's mesh samples poorly, gives 11% of the conductivity.", "The grains' walls are taken to scatter every phonon. The conductivity in grains includes 0.29 W/(m K) of tunnelling, which was calculated again with the walls' scattering added to the modes' widths. The values by axis within one grain include tunnelling.", "Tunnelling isn't calculated again for the mean values without four-phonon scattering and with one isotope of each element, but is held at 0.29 W/(m K).", "By the fitted force constants, the lowest optical mode at Γ is 50 cm⁻¹, moving the atoms mostly perpendicular to c, with 84% of its kinetic energy on Ce and 14% on S; and the lowest mode of the waves that double the cell, at M, is 13 cm⁻¹, moving the atoms mostly perpendicular to c, with 75% of its kinetic energy on Ce and 20% on S. Under 40 cm⁻¹ the fit can be off by tens of cm⁻¹, and can hide a weak instability. A mode can be low because its atoms are heavy, so these shares needn't show which atom is held most loosely.", "At 300 K its phonons are strongly damped. Heat then also shifts their frequencies, which is left out, and can change the value by a third or more.", "The fitted force constants give no imaginary phonon.", "Its stability wasn't tested further by a spectrum from frozen waves.", "The remaining notes are on the crystal's structure and ground state.", "Its opposed Ce and Fe moments are equal, as in an antiferromagnet, and it counts as ferrimagnetic only because the cell that was calculated lacks the symmetry that relates their sites in the structure that is given.", "In its magnetic order, a distortion strains the crystal by up to 0.6% and shifts atoms by up to 0.05 Å, which is averaged out in the structure that is given."]}, "run_times": {"this_property": ["Drawing of randomly displaced supercells: 2 s on 4 vCPUs (Intel Xeon).", "r²SCAN single point, 61 runs (spin-polarised): from 3.9 min (72 atoms, 16 k-points) to 34 min (120 atoms, 12 k-points) on 16 vCPUs, summing to 18 h.", "r²SCAN single point (120 atoms, 24 k-points, spin-polarised): 24 min on 32 vCPUs (AMD EPYC).", "PBEsol+U single point, 3 runs (24 atoms, spin-polarised): from 82 s (24 k-points) to 13 min (80 k-points) on 16 vCPUs (AMD EPYC), summing to 22 min.", "PBEsol+U single point, 2 runs (24 atoms, 12 k-points, spin-polarised, light settings): 60 to 71 s each on 4 vCPUs (AMD EPYC).", "PBEsol+U search for the lowest filling of the orbitals, 2 runs (24 atoms, 8 k-points, spin-polarised, light settings): 2.3 to 9.7 min each on 4 vCPUs (AMD EPYC).", "PBEsol+U relaxation, with its SCF unconverged (24 atoms, 24 k-points, spin-polarised, 2 steps): 4.0 min on 16 vCPUs (AMD EPYC).", "PBEsol+U relaxation (24 atoms, 24 k-points, spin-polarised, 12 steps): 29 min on 16 vCPUs (AMD EPYC).", "PBEsol+U single point with band energies, 3 runs (24 atoms, 80 k-points, spin-polarised): from 2.5 min (bands at 30 k-points) to 4.3 min (bands at 92 k-points) on 16 vCPUs (AMD EPYC), summing to 11 min.", "PBEsol+U DFPT permittivity and Born charges with their ground state (24 atoms, 36 k-points, 288-point k-mesh for the field's response in a reduced basis, spin-polarised): 14 min on 32 vCPUs (Intel Xeon).", "phono3py and FourPhonon, phonon Boltzmann transport with three-phonon scattering and randomly sampled four-phonon processes, after a fit of force constants to given forces (24 atoms, 225 three-phonon q-points): 2.8 min on 16 vCPUs (Intel Xeon).", "Together these used 322 vCPU-hours."]}}